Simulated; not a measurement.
{"formula": "Hf2FeZn", "space_group": "P4/mmm", "property": "magnetic ground state among collinear orders", "method": {"name": "r²SCAN", "program": "our DFT code", "known_error": "On metals of V to Ni other than oxides and halides in our tests, it told rightly whether a magnet has a net moment or is an antiferromagnet in 82 of 96, made strong magnets' net moments 14% too large on average, and gave moments to 13 of 22 that have no magnetic order. Its competing phases and elements may have used any of our builds. Put on one zero, their energies agreed within 0.13 meV per atom in nine of ten, but about one magnetic run in fifty ended in another state."}, "notes": ["The moments are spins alone, and a site's is that within a sphere whose radius is about 0.4 of its atom's shortest bond.", "The values with spin–orbit coupling rest on a further run, with no atom moved and the spins started along c. All the others leave it out.", "Moments that are too large can reverse the polarisation's sign, as they do in iron.", "r²SCAN puts the magnetic metals Cr, Fe and Co too low in energy beside many of their compounds, so one that has been made can seem unstable, most of all where that element is among its competing phases.", "In our tests r²SCAN made most magnetic metals' net moments too large, a few by over half. A weak moment can be several times too large, and even a large one may not be real."], "caution": "Some of these results are doubtful; see the notes after them.", "values": {"magnetic_order": "ferromagnetic", "kind_of_order_is_decided_in_this_method": true, "net_moment_μB_per_formula_unit": 0.48, "magnetisation_T": 0.083, "site_moments_μB": {"Hf": -0.27, "Fe": 1.64, "Zn": -0.04}, "spin_polarisation_at_fermi_level_percent": -1, "with_spin_orbit": {"sizes_of_spin_moments_μB": {"Hf": 0.27, "Fe": 1.64}, "net_spin_moment_μB_per_formula_unit": 0.52}, "without_it_on_the_same_k_points": {"sizes_of_spin_moments_μB": {"Hf": 0.27, "Fe": 1.64}, "net_spin_moment_μB_per_formula_unit": 0.5}, "list_of_orders": [{"order": "parallel spins", "energy_meV_per_magnetic_atom": 0}, {"order": "spins opposed in none of the Fe–Fe pairs at 3.23 Å and 1/6 at 6.46 Å", "energy_meV_per_magnetic_atom": 8.0}, {"order": "spins opposed in none of the Fe–Fe pairs at 3.23 Å and 1/3 at 6.46 Å", "energy_meV_per_magnetic_atom": 19.3}, {"order": "spins opposed in half of the Fe–Fe pairs at 3.23 Å and none at 6.46 Å", "energy_meV_per_magnetic_atom": 138}, {"order": "spins opposed in all of the Fe–Fe pairs at 3.23 Å and none at 6.46 Å (1.2 μB on Fe)", "energy_meV_per_magnetic_atom": 210}]}, "structure": {"cell": {"a": 3.234, "c": 6.458}, "sites": [["Hf", "2g", 0, 0, 0.2352], ["Fe", "1c", 0.5, 0.5, 0], ["Zn", "1d", 0.5, 0.5, 0.5]], "relaxed_in": "r²SCAN", "starting_structure": "a calculated one from the Alexandria database"}, "ground_state": {"method": "r²SCAN", "program": "our DFT code", "energy_above_hull_meV_per_atom": 27}, "repeats": [{"of": "relaxation and ground state", "report": ["VASP relaxed Hf₂FeZn again in r²SCAN, from our DFT code's structure but with its own starting spins, with VASP's own PAW files and energies of the elements. Our DFT code's values are in brackets.", "It has space group P4/mmm, with a = 3.230 Å (3.234 Å), c = 6.447 Å (6.458 Å).", "Formation energy: −0.216 eV per atom (−0.206).", "Volume: 16.81 Å³ per atom (16.88).", "Gap: 0.00 eV (0.00).", "Net moment: 0.47 μB per formula unit (0.48).", "Largest site moment: 1.62 μB (1.64).", "Magnetism: ferromagnetic, with a net moment of 0.47 μB per formula unit (μ₀M = 0.082 T). The moments within atomic spheres, whose radii are about 0.4 of each atom's shortest bond and so grow with it, are Hf −0.27, Fe 1.62, Zn −0.04 μB. The opposed moments on Hf are too small to count in the order's name, and over 0.5 μB they would make it ferrimagnetic.", "This is the lowest state found from 13 collinear starts. On the structure relaxed from parallel spins, rougher runs with fewer k-points give the states these energies in meV per Fe, by the share of Fe–Fe pairs that are opposed: parallel, 0; none at 3.23 Å and 1/6 at 6.46 Å, +8.7; none at 3.23 Å and 1/3 at 6.46 Å, +21; half at 3.23 Å and 1/3 at 6.46 Å, +135; all at 3.23 Å and none at 6.46 Å (1.2 μB on Fe), +209. With each relaxed and with the full k-points, the best other state of short period (none at 3.23 Å and 1/3 at 6.46 Å) lies 19.5 meV per Fe higher. An order that turns over less often, as with two layers up and two down, or unevenly, as with one spin in four, lies closer to parallel spins, at +8.1 meV per Fe with the full k-points, but isn't counted as the best other state. The list leaves out further states, from +137 up."], "run_times": {"this_calculation": ["VASP, r²SCAN single point, 19 runs (light settings): from 85 s (4 atoms, 64 k-points, spin-polarised) to 66 min (8 atoms, 192 k-points, spin-polarised) on 4 vCPUs, summing to 4.3 h.", "VASP, r²SCAN single point, 3 runs (spin-polarised): from 14 min (8 atoms, 1,152 k-points) to 57 min (16 atoms, 576 k-points) on 16 vCPUs (AMD EPYC), summing to 90 min.", "The learned potential PET-OMat, finite-difference Hessian to precondition DFT's relaxation, 6 runs: from 11 s (16 atoms) to 13 s (8 atoms) on 4 vCPUs (AMD EPYC), summing to 71 s.", "VASP, r²SCAN relaxation, 7 runs (spin-polarised): from 2.2 min (4 atoms, 294 k-points, 2 steps) to 30 min (16 atoms, 98 k-points, 3 steps) on 16 vCPUs (AMD EPYC), summing to 1.7 h.", "VASP, r²SCAN single point with band energies, 2 runs (4 atoms, 2,304 k-points, bands at 160 k-points, spin-polarised): 6.7 to 7.0 min each on 16 vCPUs (AMD EPYC).", "Together these used 72 vCPU-hours."]}}], "notes_on_the_results": {"notes": ["By their coarse meshes of k-points, the list's energies can be several meV off.", "The polarisation is averaged over about 0.1 eV, and is negative since it favours the minority spin.", "The opposed moments on Hf are too small to count in the order's name, and over 0.5 μB they would make it ferrimagnetic.", "This is the lowest state found from 13 collinear starts. The list's distances and energies, per Fe, are from rougher runs with fewer k-points, on the structure relaxed from parallel spins. With the two compared states relaxed and with the full k-points, the best other state of short period (spins opposed in none of the pairs at 3.23 Å and 1/3 at 6.46 Å) lies 18.4 meV per Fe higher. An order that turns over less often, as with two layers up and two down, or unevenly, as with one spin in four, lies closer to parallel spins, at +8.4 meV per Fe with the full k-points, but isn't counted as the best other state. The list leaves out further states, from +140 up."]}}